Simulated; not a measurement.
{"formula": "BaTaSbS6", "space_group": "P312", "property": "Bader charges", "method": {"name": "r²SCAN+rVV10, with Bader's analysis of the density", "program": "our DFT code", "known_error": "In our tests on over 100 crystals, our DFT code's and VASP's mean charges of an element differed by 0.01 e in the median, and by about 0.3 e at most, in perchlorates, where our DFT code's match a calculation with all the electrons."}, "notes": ["A Bader charge is not an oxidation state: in a salt it's usually smaller, and in an alloy it also counts how the atoms share the space.", "Our own script averages the atoms' charges, and gives any maximum of the density on a bond between two like atoms of a non-metal or metalloid to those atoms.", "The values leave out spin–orbit coupling."], "caution": "The crystal's structure or ground state is in some doubt; see the notes after the results.", "structure": {"cell": {"a": 6.476, "c": 6.702}, "sites": [["Ba", "1a", 0, 0, 0], ["Ta", "1d", "1/3", "2/3", 0.5], ["Sb", "1f", "2/3", "1/3", 0.5], ["S", "6l", 0.0081, 0.3941, 0.7165]], "relaxed_in": "r²SCAN+rVV10", "starting_structure": "a calculated one from the Alexandria database"}, "values": {"mean_charges_e": {"Ba": 1.58, "Ta": 2.26, "Sb": 1.78, "S": -0.94}, "mean_basin_volumes_Å3": {"Ba": 28.4, "Ta": 11.9, "Sb": 15.0, "S": 31.2}}, "ground_state": {"method": "r²SCAN+rVV10", "program": "our DFT code", "energy_above_hull_meV_per_atom": 97, "magnetic_order": "none"}, "notes_on_the_results": {"notes": ["The remaining notes are on the crystal's structure and ground state.", "In r²SCAN+rVV10, a gap as narrow as this crystal's is often half the real one, or less."]}, "run_times": {"this_property": ["Our DFT code, r²SCAN+rVV10 single point with Bader charges (9 atoms, 192 k-points): 25 s on 4 vCPUs (AMD EPYC)."]}}